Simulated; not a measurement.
{"formula": "RbOsBr6", "space_group": "R-3m", "property": "relaxed structure and formation energy", "method": {"name": "r²SCAN+rVV10", "program": "dft"}, "notes": ["The values with spin–orbit coupling rest on a further run, with no atom moved and the spins started along c. All the others leave it out.", "The hull is built from a list of measured and predicted phases of these elements, in the same method. Most of those were relaxed by a learned potential and then loosely by DFT, which in a few left the potential's cell as it was.", "In our tests the cohesive energies of 22 transition metals missed by 0.4 eV per atom on average, and a compound carries its elements' errors in proportion.", "The formation energy is relative to bcc Rb, hcp Os and solid Br₂.", "Our list of phases has no other structure of this formula, so none was compared.", "Its gap is called direct or indirect in the zone of the magnetic cell, which is twice as large as the crystal's primitive cell and folds its bands.", "Without a U, the gap in r²SCAN+rVV10 of a compound with moments on an open d shell can be several times too narrow.", "The magnetic orders were compared without spin–orbit coupling, which is strong on Os, and can change which is lowest.", "r²SCAN+rVV10 can choose the wrong magnetic order, or give one to a crystal that really has none."], "structure": {"cell": {"a": 9.986, "c": 8.742}, "sites": [["Rb", "3a", 0, 0, 0], ["Os", "3b", 0, 0, 0.5], ["Br", "18h", 0.1162, 0.8838, 0.6632]], "relaxed_in": "r²SCAN+rVV10", "before_relaxation": {"source": "a calculated one, made by putting other elements into a structure from the Materials Project or the Crystallography Open Database and relaxing it with the learned potential PET-OMat", "space_group": "R-3m", "cell": {"a": 10.79, "c": 8.882}, "sites": [["Rb", "3a", 0, 0, 0], ["Os", "3b", 0, 0, 0.5], ["Br", "18h", 0.1086, 0.8914, 0.6617]]}}, "values": {"formation_energy_eV_per_atom": -0.682, "energy_above_hull_meV_per_atom": 10, "cohesive_energy_eV_per_atom": 2.97, "band_gap_eV": 0.65, "gap_is_direct": false, "least_direct_gap_eV": 0.73, "density_g_per_cm3": 4.98, "volume_Å3_per_atom": 31.46, "magnetic_order": "antiferromagnetic", "kind_of_order_is_decided_in_this_method": true, "net_moment_μB_per_formula_unit": 0.0, "formation_energy_with_spin_orbit_eV_per_atom": -0.684, "band_gap_with_spin_orbit_eV": 0.59, "dimensions_of_bonding": 3, "is_polar": false, "nearest_neighbours_Å": {"Os–Br": 2.46, "Rb–Br": 3.56}, "neighbours": {"Rb": "12 Br (6 at 3.56 and 6 at 3.76 Å)", "Os": "6 Br at 2.46 Å [OsBr₆ octahedron]", "Br": "1 Os at 2.46 Å and 2 Rb at 3.56 and 3.76 Å"}, "lowest_mixture_of_other_formulas": [{"formula": "Rb2OsBr6", "space_group": "Fm-3m", "share_of_atoms": 0.562, "formation_energy_eV_per_atom": -1.087, "structure_is_by_analogy": true}, {"formula": "OsBr5", "space_group": "P-1", "share_of_atoms": 0.375, "formation_energy_eV_per_atom": -0.213, "structure_is_from": "OQMD"}, {"formula": "Br2", "share_of_atoms": 0.062}], "energy_above_that_mixture_meV_per_atom": 10}, "notes_on_the_results": {"notes": ["DFT reaches this structure both by itself and after a learned potential has taken the relaxation's first steps. No distortion of lower symmetry was looked for, except any that an order of spins or orbitals brings, so the crystal may be unstable against one."], "on_the_method": {"known_error": "On compounds with a large volume per atom in our tests, it missed measured formation enthalpies by 0.06 eV per atom and volumes by 1.7% on average. Its competing phases and elements may have used any of our builds. Put on one zero, their energies agreed within 0.13 meV per atom in nine of ten, but about one magnetic run in fifty ended in another state."}}, "run_times": {"relaxation_and_ground_state": ["r²SCAN+rVV10 single point, 10 runs (8 atoms): from 5 s (54 k-points, spin-polarised) to 20 s (160 k-points, spin-polarised) on 4 vCPUs (Intel Xeon), summing to 2.0 min.", "r²SCAN+rVV10 single point, 6 runs (16 atoms, spin-polarised): from 5 s (56 k-points, light settings) to 11 s (50 k-points, light settings) on 16 vCPUs, summing to 49 s.", "r²SCAN+rVV10 relaxation, 3 runs (8 atoms, spin-polarised): from 4 s (54 k-points, 2 steps) to 8 s (100 k-points, 6 steps) on 16 vCPUs (Intel Xeon), summing to 19 s.", "r²SCAN+rVV10 single point with band energies, 4 runs (16 atoms, spin-polarised): from 7 s (80 k-points, bands at 11 k-points) to 28 s (80 k-points, bands at 60 k-points) on 16 vCPUs, summing to 62 s.", "r²SCAN+rVV10+SOC single point with band energies (16 atoms, 3×3×3 k-mesh, bands at 9 k-points): 20 s on 16 vCPUs (Intel Xeon).", "Together these used 48 vCPU-minutes."]}}